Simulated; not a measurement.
{"formula": "Er(NO3)3", "space_group": "P2_1/c", "property": "band gap", "method": {"name": "HSE06, without phonons or spin–orbit coupling", "program": "our DFT code", "known_error": "In our tests on crystals other than halides to which it gave 4 to 6 eV, HSE06 missed 14 measured band gaps by 0.4 eV on average, nearly always too narrow, and 28 edges of absorption by as much, either way."}, "notes": ["The nitrate ion also absorbs light near 4.1 eV, by an excitation within the ion, which a band gap leaves out (in water at 303 nm: Holliman et al., 2017, Sci. Rep. 7, 11105).", "Real 4f levels can lie within the gap, and absorb light below it.", "The remaining notes are on the crystal's structure and ground state.", "Er is calculated as trivalent, with its 4f electrons held in the core, so their moment and levels are left out. Its PAW file is pslibrary's, regenerated with an added f projector that was set by agreement with VASP."], "structure": {"cell": {"a": 10.832, "b": 6.034, "c": 9.461, "beta": 92.92}, "sites": [["Er", "4e", 0.2368, 0.1787, 0.211], ["N", "4e", 0.0089, 0.1117, 0.6728], ["N", "4e", 0.2881, 0.7301, 0.1957], ["N", "4e", 0.3841, 0.2153, 0.9698], ["O", "4e", 0.0489, 0.2394, 0.5812], ["O", "4e", 0.0798, 0.0686, 0.779], ["O", "4e", 0.0965, 0.5331, 0.8413], ["O", "4e", 0.2206, 0.6768, 0.6012], ["O", "4e", 0.2648, 0.2328, 0.9553], ["O", "4e", 0.3136, 0.5302, 0.1882], ["O", "4e", 0.3307, 0.6548, 0.7966], ["O", "4e", 0.4265, 0.1533, 0.0875], ["O", "4e", 0.445, 0.2384, 0.369]], "relaxed_in": "r²SCAN+rVV10", "starting_structure": "a calculated one from the Materials Project"}, "values": {"band_gap_eV": 5.35, "gap_type": "direct", "valence_top_at": "Γ", "conduction_bottom_at": "Γ", "least_direct_gap_eV": 5.35}, "ground_state": {"method": "r²SCAN+rVV10", "program": "our DFT code", "energy_above_hull_meV_per_atom": 0, "band_gap_eV": 3.9, "magnetic_order_without_4f_moments": "none"}, "run_times": {"this_property": ["Our DFT code, HSE06 single point with band energies (52 atoms, 12 k-points, bands at 6 k-points): 8.7 min on 16 vCPUs (AMD EPYC)."]}}